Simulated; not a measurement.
{"formula": "MgVSiO5", "space_group": "Cc", "property": "relaxed structure and formation energy", "method": {"name": "r²SCAN+U (U = 1 eV on V)", "program": "dft", "known_error": "On oxides and halides with a U in our tests, it missed measured formation enthalpies by 0.03 eV per atom and volumes by 1% on average. Its competing phases and elements may have used any of our builds. Put on one zero, their energies agreed within 0.13 meV per atom in nine of ten, but about one magnetic run in fifty ended in another state."}, "notes": ["A learned potential took the relaxation's first steps, and DFT finished it. No distortion of lower symmetry was looked for, except any that an order of spins or orbitals brings, so the crystal may be unstable against one.", "The hull is built from a list of measured and predicted phases of these elements, in the same method. Most of those were relaxed by a learned potential and then loosely by DFT, which in a few left the potential's cell as it was.", "The energies of the metals with a U, and of O₂, F₂ and Cl₂, each have a shift that is fitted to measured formation enthalpies.", "A label such as O1 counts that element's sites, in the structure's order.", "The formation energy is relative to hcp Mg, V's fitted energy, diamond Si and O₂'s fitted energy.", "In our tests on six oxides and oxyhalides of Ti or V with one d electron, the gap in r²SCAN with a U was 0.1 to 0.7 eV too narrow in three, but about 0.8 too wide in the three whose measured gaps are only 0.1 to 0.2 eV.", "r²SCAN+U can choose the wrong magnetic order, or give one to a crystal that really has none.", "A U can give moments to a compound with one d electron that really has none, as it does the metal SrVO₃, and VO₂, whose ions really pair."], "caution": "Some of these results are doubtful; see the notes after them.", "structure": {"cell": {"a": 6.04, "b": 8.454, "c": 7.012, "beta": 112.55}, "sites": [["Mg", "4a", 0, 0.1711, 0], ["V", "4a", 0.0109, 0.4819, 0.3189], ["Si", "4a", 0.0126, 0.1903, 0.5923], ["O", "4a", 0.0037, 0.4148, 0.0903], ["O", "4a", 0.1538, 0.3015, 0.4869], ["O", "4a", 0.1954, 0.0948, 0.7919], ["O", "4a", 0.347, 0.442, 0.9335], ["O", "4a", 0.3664, 0.1985, 0.2003]], "relaxed_in": "r²SCAN+U (U = 1 eV on V)", "before_relaxation": {"source": "a calculated one from the Alexandria database", "space_group": "Cc", "cell": {"a": 6.321, "b": 8.414, "c": 7.068, "beta": 113.52}, "sites": [["Mg", "4a", 0, 0.1614, 0], ["V", "4a", 0.003, 0.4915, 0.2508], ["Si", "4a", 0.0035, 0.1834, 0.5211], ["O", "4a", 0.0007, 0.4115, 0.0195], ["O", "4a", 0.1374, 0.2971, 0.4143], ["O", "4a", 0.1784, 0.0611, 0.6935], ["O", "4a", 0.3306, 0.4427, 0.8537], ["O", "4a", 0.3696, 0.2046, 0.1309]]}}, "values": {"formation_energy_eV_per_atom": -2.841, "energy_above_hull_meV_per_atom": 56, "band_gap_eV": 1.34, "gap_is_direct": true, "least_direct_gap_eV": 1.34, "density_g_per_cm3": 3.68, "volume_Å3_per_atom": 10.33, "magnetic_order": "ferromagnetic", "kind_of_order_is_decided_in_this_method": false, "net_moment_μB_per_formula_unit": 1.0, "dimensions_of_bonding": 3, "is_polar": true, "nearest_neighbours_Å": {"Si–O": 1.62, "V–O": 1.69, "Mg–O": 2.07}, "neighbours": {"Mg": "7 O (6 at 2.07 to 2.29 and 1 at 2.96 Å) and 1 Si at 2.89 Å [2 more O at 3.26 to 3.34 Å]", "V": "6 O (1 at 1.69 and 5 at 1.92 to 2.11 Å) [VO₆ octahedron, uneven bonds, angles 81 to 99°]", "Si": "4 O (2 at 1.62, 1 at 1.63 and 1 at 1.66 Å) [SiO₄ tetrahedron, angles 101 to 114°]", "O1": "2 V at 1.69 and 2.11 Å and 1 Mg at 2.15 Å", "O2 and O4": "1 Si at 1.62 Å, 1 V at 1.92 to 1.98 Å and 1 Mg at 2.07 to 2.12 Å", "O3": "1 Si at 1.63 Å, 1 V at 1.95 Å (Si–O–V 124°) and 2 Mg at 2.29 and 2.96 Å", "O5": "1 Si at 1.66 Å, 1 V at 2.06 Å and 2 Mg at 2.13 and 2.23 Å"}, "shortest_distances_of_other_pairs_Å": {"Mg–V": 3.02, "V–Si": 3.12, "V–V": 3.52, "Si–Si": 3.78, "Mg–Mg": 3.88}, "lowest_mixture_of_other_formulas": [{"formula": "MgSiO3", "space_group": "P2_1/c", "share_of_atoms": 0.357, "formation_energy_eV_per_atom": -3.158, "structure_is_from": "the Materials Project"}, {"formula": "V5O9", "space_group": "P-1", "share_of_atoms": 0.25, "formation_energy_eV_per_atom": -2.498}, {"formula": "Mg3V2O8", "space_group": "Cmce", "share_of_atoms": 0.232, "formation_energy_eV_per_atom": -2.774, "structure_is_from": "the Materials Project"}, {"formula": "SiO2", "space_group": "P3_221", "share_of_atoms": 0.161, "formation_energy_eV_per_atom": -3.12, "structure_is_from": "the Materials Project"}], "energy_above_that_mixture_meV_per_atom": 56}, "notes_on_the_results": {"notes": ["The crystal's relaxation moved far from the starting structure.", "Through its 7 O, Mg shares edges with 3 V and 2 Si, and corners with 4 Mg, 2 V and 2 Si. Through its 6 O, V shares edges with 3 Mg, and corners with 2 Mg, 2 V (V–O–V 136°) and 4 Si. Through its 4 O, Si shares edges with 2 Mg, and corners with 2 Mg and 4 V.", "Another structure of this formula, one from the Materials Project in space group P1, lies 10 meV per atom below the crystal. That structure has a formation energy of −2.851 eV per atom and 10.3 Å³ per atom, and is listed with 16 atoms in its primitive cell. On its own mesh of k-points, that structure's gap is 1.3 eV in r²SCAN+U (a full calculation may find another magnetic order, and a gap that differs by about 1 eV).", "The magnetic order is undecided, since the lowest states are too close to rank with confidence.", "The gap depends on the order: in r²SCAN+U and on the same k-points, another state, with opposed spins and no net moment, has a gap that is 0.19 eV wider.", "Occupations of the d shells' natural orbitals, out of 1 for each spin, with U = 1 eV on V: V, majority 0.99, 0.35, 0.27 × 2, 0.22 and minority 0.31, 0.26, 0.20, 0.18, 0.09.", "The electrons with a U may settle in several states, and this is the lowest that a search found in this cell.", "The band gap is direct, at the zone-boundary point k = (0, 1, 0). Both edges of the gap belong to the majority spin. Here k is in the reciprocal axes of the conventional cell."]}, "run_times": {"relaxation_and_ground_state": ["The learned potential PET-OMat, first guess at the structure, which DFT may not use (16 atoms): 25 s on 4 vCPUs (AMD EPYC).", "r²SCAN+U single point, 7 runs (16 atoms): from 10 s (63 k-points, light settings) to 24 s (63 k-points, spin-polarised) on 4 vCPUs (AMD EPYC), summing to 2.0 min.", "r²SCAN+U single point, 13 runs (spin-polarised): from 9 s (16 atoms, 63 k-points, light settings) to 87 s (64 atoms, 90 k-points) on 16 vCPUs (AMD EPYC), summing to 5.6 min.", "r²SCAN+U search for the lowest filling of the orbitals, 2 runs (16 atoms, 18 k-points, spin-polarised, light settings): 16 to 27 s each on 4 vCPUs (AMD EPYC).", "r²SCAN+U relaxation (16 atoms, 63 k-points, spin-polarised, 12 steps): 25 s on 16 vCPUs (AMD EPYC).", "r²SCAN+U single point with band energies, 2 runs (16 atoms, 360 k-points, spin-polarised): 28 s (bands at 5 k-points) and 31 s (bands at 114 k-points) on 16 vCPUs (AMD EPYC).", "Together these used 2.1 vCPU-hours."]}}